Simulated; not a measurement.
{"formula": "BaMg10Zn2", "space_group": "Fmmm", "property": "plasma frequency and Fermi velocity", "method": {"name": "r²SCAN", "program": "The DFT code and BoltzTraP2 26.3.1", "known_error": "In our tests on 28 metals, its plasma frequencies missed the measured ones by 13% in the median and were mostly too high, most of all in the magnets Fe and FeSn, at 1.7 and 2.6 times the measured."}, "notes": ["BoltzTraP2 interpolated the bands from 6141 irreducible k-points. The sums over the Fermi surface are at 300 K, without spin–orbit coupling. The plasma frequency is Drude's, unscreened. All electrons are taken to have one mean free path λ, which isn't calculated. Correlations that make electrons heavier are left out."], "values": {"plasma_frequency_eV": 4.1, "rms_fermi_velocity_1e5_m_per_s": 6.21, "resistivity_times_mean_free_path_1e-16_ohm_m2": 20.1, "lowest_plasma_frequency_eV": 3.39, "highest_plasma_frequency_eV": 4.99, "resistivity_times_mean_free_path_along_best_axis_1e-16_ohm_m2": 15.0, "resistivity_times_mean_free_path_along_worst_axis_1e-16_ohm_m2": 25.9}, "structure": {"cell": {"a": 5.759, "b": 14.459, "c": 14.631}, "sites": [["Ba", "4a", 0, 0, 0], ["Mg", "8e", 0.25, 0.25, 0], ["Mg", "16m", 0, 0.1061, 0.3826], ["Mg", "16m", 0, 0.1716, 0.1818], ["Zn", "8d", 0.25, 0, 0.25]], "relaxed_in": "r²SCAN", "starting_structure": "a calculated one from the Alexandria database"}, "ground_state": {"method": "r²SCAN", "program": "dft", "energy_above_hull_meV_per_atom": 33, "magnetic_order": "none"}, "notes_on_the_results": {"notes": ["The plasma frequency is 4.99 eV along a, 3.75 along b and 3.39 along c, with a root mean square of 4.10. On their own k-mesh, these sums have 0.39 states per eV and atom at the Fermi level.", "The resistivity times λ is 15.0 × 10⁻¹⁶ Ω m² along a, 22.7 along b and 25.9 along c, with a harmonic mean of 20.1."]}, "run_times": {"this_property": ["r²SCAN single point with band energies, 13 runs (13 atoms, 160 k-points): from 12 s (bands at 57 k-points) to 70 s (bands at 2,178 k-points) on 16 vCPUs (AMD EPYC), summing to 6.9 min.", "BoltzTraP2, band interpolation and Boltzmann transport, 5 runs (13 atoms, 7 bands): from 6 s (57 irreducible k-points) to 39 s (2,178 irreducible k-points) on 4 vCPUs (AMD EPYC), summing to 74 s.", "BoltzTraP2, band interpolation and Boltzmann transport (13 atoms, 7 bands, 6,141 irreducible k-points): 3.0 min on 32 vCPUs (AMD EPYC).", "Together these used 3.5 vCPU-hours."]}}